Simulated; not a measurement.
{"formula": "Cs2PdBr6", "space_group": "Fm-3m", "property": "band gap", "method": {"name": "HSE06, without phonons or spin–orbit coupling, but for the values that name the coupling", "program": "dft", "known_error": "In our tests on nine compounds of Pd, Pt or Ir without moments, none an oxide, fluoride or chloride, HSE06 missed the measured gap by 0.3 eV on average, either way."}, "values": {"band_gap_eV": 1.5, "gap_type": "indirect, but nearly direct", "valence_top_at": "Γ", "conduction_bottom_at": "X", "least_direct_gap_eV": 1.52, "least_direct_gap_at": "X", "band_gap_with_spin_orbit_eV": 1.42}, "measured": ["Measured: band gap 1.6 eV (vacancy-ordered perovskite, direct).", "Measured: band gap 1.6 eV (indirect)."], "structure": {"cell": {"a": 10.559}, "sites": [["Cs", "8c", 0.25, 0.25, 0.25], ["Pd", "4a", 0, 0, 0], ["Br", "24e", 0.2361, 0, 0]], "relaxed_in": "r²SCAN+rVV10", "starting_structure": "a calculated one from the Materials Project"}, "ground_state": {"method": "r²SCAN+rVV10", "program": "dft", "energy_above_hull_meV_per_atom": 0, "band_gap_eV": 0.74, "magnetic_order": "none"}, "notes_on_the_results": {"notes": ["The gap with spin–orbit coupling is HSE06's, less the 0.08 eV that the coupling takes from the gap in r²SCAN on this structure."]}, "run_times": {"this_property": ["HSE06 single point (9 atoms, 4×4×4 k-mesh): 10 s on 16 vCPUs (Intel Xeon).", "r²SCAN single point, 2 runs (9 atoms): 6 s (3×3×3 k-mesh) and 8 s (5×5×5 k-mesh) on 4 vCPUs (Intel Xeon).", "r²SCAN single point with band energies, 3 runs (9 atoms, 5×5×5 k-mesh): from 11 s (bands at 12 k-points) to 14 s (bands at 33 k-points) on 4 vCPUs (Intel Xeon), summing to 36 s.", "r²SCAN+SOC single point with band energies (9 atoms, 4×4×4 k-mesh, with a search for the band edges over many further k-points): 6 s on 16 vCPUs (Intel Xeon).", "Together these used 7.6 vCPU-minutes.", "Of these, the runs added for a study of the band edges with spin–orbit coupling (methods run: r²SCAN, r²SCAN+SOC) used 4.9 vCPU-minutes.", "A calculation may also rest on runs that weren't added for it."]}}